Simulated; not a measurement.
{"formula": "ScZr3Sb2", "space_group": "I4mm", "property": "optical response and colour of a metal", "method": {"name": "r²SCAN", "program": "dft", "known_error": "In our tests on 21 metals, its reflectance near 633 nm missed the measured one by 4 percentage points in the median, but by 19 to 28 in copper, TiN and AuAl₂, and in an earlier test by 38 in VN."}, "notes": ["The spectrum is that of independent particles, without local fields or spin–orbit coupling. The free electrons' damping isn't calculated, but taken as 0.1 eV. The transitions between bands are smeared by 0.1 eV, and their lifetimes, which would smooth peaks and dips, are left out.", "A reflectance is a flat surface's at normal incidence, and the colour is that of its mirror reflection in daylight. They and ε are means over polarisations. The film is free-standing and has that mean ε, and the sunlight is AM1.5G. The sphere is far smaller than the wavelength, and a value for a range is a mean over photon energy. The dip is the lowest clear local minimum from 390 to 750 nm, and its place is only rough.", "The lowest plasmon is taken as the first energy at which ε₁ rises through zero with an ε₂ under 2, or under 5 if that zero is sharp. The strongest peak of energy loss can lie far higher. Over 8 eV ε₁ often grazes zero, so the plasmon can be many eV wide, and another zero could have counted. Its energy hasn't been tested against measurement."], "structure": {"cell": {"a": 4.142, "c": 15.957}, "sites": [["Sc", "2a", 0, 0, 0], ["Zr", "2a", 0, 0, 0.3524], ["Zr", "4b", 0, 0.5, 0.1776], ["Sb", "2a", 0, 0, 0.5373], ["Sb", "2a", 0, 0, 0.8166]], "relaxed_in": "r²SCAN", "starting_structure": "a calculated one, made by putting other elements into a structure from the Materials Project or the Crystallography Open Database and relaxing it with the learned potential PET-OMat"}, "values": {"unscreened_plasma_energy_of_free_electrons_eV": 3.5, "least_unscreened_plasma_energy_over_polarisations_eV": 2.51, "polarisation_of_plasmon_and_onset": "across c", "lowest_plasmon_eV": 16.88, "interband_onset_eV": null, "reflectance_percent": {"450 nm": 40, "550 nm": 46, "633 nm": 53, "650 nm": 54}, "permittivity_at_633_nm": {"ε1": -2.3, "ε2": 17}, "dip_in_reflectance": {"wavelength_nm": 430, "reflectance_percent": 38}, "interband_ε2": {"0.5 eV": 40, "0.75 eV": 33, "1 eV": 31, "1.25 eV": 27, "1.5 eV": 23, "2 eV": 16, "3 eV": 12, "5 eV": 11}, "plasmonic_quality_−ε1/ε2_at_633_nm": 0.14, "colour_CIELAB": {"L*": 74, "a*": 3, "b*": 8, "C*": 8}, "sunlight_absorbed_by_an_opaque_piece_percent": 46, "daylight_through_a_10_nm_film_percent": 33, "width_of_hyperbolic_range_eV": 0.0, "absorption_of_a_small_sphere_in_water_um2_per_um3": {"400 to 700 nm": 18, "700 to 1350 nm": 5.6}, "mean_interband_ε2_from_800_to_2500_nm": 30}, "ground_state": {"method": "r²SCAN", "program": "dft", "energy_above_hull_meV_per_atom": 3, "magnetic_order": "none"}, "notes_on_the_results": {"notes": ["The free electrons' plasma energy is 3.50 eV (3.9 across c and 2.5 along c). The plasmon is given for light polarised across c, where the crystal conducts best. That polarisation's ε₁ first rises through zero at 2.14 eV, but with an ε₂ of 12 that is too damped to count as a plasmon. The lowest zero that is sharp, or has little loss, is the plasmon at 16.88 eV.", "For light polarised across c, the ε₂ of the transitions between bands is already over 1 at 0.3 eV, the lowest energy that is looked at, so no onset is given. A clear window, in which it stays under 1 just above the plasmon, is looked for only where the plasmon lies under 5 eV.", "At 633 nm, depending on the polarisation, it reflects 52% across c and 57% along c, a contrast of 5 points.", "The absorption of a small sphere of it in water has no strong, clear peak between 0.5 and 5 eV, but rises to 44 μm² per μm³ by 5 eV. The sphere's plasmon needs ε₁ near −3.5 and a small ε₂.", "From 0.40 eV to 1.75 eV, ε₁ is negative for one polarisation and positive for another, and that is the widest of several such stretches. But to count as hyperbolic it has to be larger in size than ε₂ in both, and no such range is 0.05 eV wide. Within that stretch it comes nearest at 0.65 eV, where ε is −20 + 44i across c and 15 + 33i along c."]}, "run_times": {"this_property": ["r²SCAN single point with independent-particle optics (6 atoms, 512 k-points, 59 empty bands): 8.1 min on 4 vCPUs (AMD EPYC)."]}}